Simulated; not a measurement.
{"formula": "Mg2ZnN2", "space_group": "I4/mmm", "property": "point defect", "of": {"defect": "Gd on Zn's site"}, "method": {"name": "HSE06 supercell at one k-point, with the atoms held where r²SCAN left them after a search in PBEsol, and corrected for its size, with the 4f electrons of Gd held in the core, as many as Gd³⁺ has", "program": "VASP 6.6.1, with our DFT code for the band gap and the permittivities, and pydefect 0.10.1 for the correction", "known_error": "This sort of defect wasn't checked systematically, but donors' levels deeper than 0.1 eV were 0.3 eV from measured ones on average, and anion vacancies' 0.5 eV; any level at which the 4f shell of Gd gains or loses an electron is missing, and so is any charge that needs one."}, "notes": ["Charges from +1 to −1 were calculated, in a supercell of 65 atoms whose images lie 10.0 Å apart. There, at one mean-value k-point, away from Γ, VASP relaxed ten defect structures with PBEsol, and then, with r²SCAN, the best at each charge that the defect held. A relaxation stops, often at its first step in the second functional, once it is predicted to gain under 4 meV more in the first or 8 meV in the second, and that gain is counted. One that runs out of steps may have up to 50 meV left. The size correction (after Kumagai and Oba) uses a static permittivity of 11.7 to 12.7 by axis.", "The 4f electrons of Gd are held in the core, so any band edge, level or trapping that they would bring is left out.", "Only the nearest neighbours are listed, so longer bonds may be left out.", "A shallow level's depth isn't the hybrid's own, since the model takes its mass and permittivity from the study in r²SCAN."], "caution": "Some of these results are doubtful; see the notes after them.", "structure": {"cell": {"a": 3.128, "c": 12.132}, "sites": [["Mg", "4e", 0, 0, 0.3277], ["Zn", "2a", 0, 0, 0], ["N", "4e", 0, 0, 0.1504]], "relaxed_in": "r²SCAN", "starting_structure": "a calculated one, made by putting other elements into a structure from the Materials Project or the Crystallography Open Database and relaxing it with the learned potential PET-OMat"}, "values": {"host_band_gap_eV": 1.33, "stable_charges": [1, 0], "transition_levels": [{"charges": "+1/0", "above_valence_band_eV": 1.29, "below_conduction_band_eV": 0.04, "kind": "shallow donor"}]}, "ground_state": {"method": "r²SCAN", "program": "our DFT code", "energy_above_hull_meV_per_atom": 62, "magnetic_order": "none"}, "notes_on_the_results": {"notes": ["VASP then ran HSE06 on two of the defect's structures and on the perfect cell, with the atoms held. Those are the states that were stable in r²SCAN or might become so, and the hybrid hasn't tested any other charge. The valence-band top is the perfect cell's highest level, moved by r²SCAN's step from its k-point to the true top, and the gap of 1.3 eV is HSE06's by our DFT code.", "As the Fermi level rises through the gap, the defect's charge goes from +1 to 0. (+1/0) is shallow: no deeper state of its electron was found, and a hydrogen-like model with a calculated band mass of 0.42 free-electron masses binds it by roughly 0.038 eV. No negative state was found to be stable in the gap.", "Counting from the valence-band top, the study from r²SCAN's energies, in the same gap, has (+1/0) shallow, about 0.038 eV from the conduction-band bottom by a hydrogen-like model.", "At a charge of +1, it has 2 N at 2.12 Å, where Zn had 2 N at 1.82 Å, and lies 0.9 Å off the site.", "In HSE06 some of the charge is in a band at a charge of 0, so that state is left out.", "These further numbers aren't settled. A state at a charge of 0 isn't counted, since some of the charge is in a band. If it is counted, then by HSE06's own states, at +1 and 0, (+1/0) lies 0.04 eV below the conduction-band bottom. The energy of so spread an electron depends on the cell. At its one k-point, the perfect crystal's lowest empty level lies 0.26 eV above the conduction-band bottom, and the electron gains up to 0.17 eV by exchange with itself.", "The remaining notes are on the crystal's structure and ground state.", "The crystal lies 62 meV per atom above another structure of this formula, one from our own calculations in space group I4/mmm too but with its atoms arranged differently.", "At its size, the gap in r²SCAN is typically 20 to 40% too narrow, by our tests, and can be under half the real one."]}, "run_times": {"this_property": ["Our DFT code, r²SCAN single point (5 atoms, 144 k-points): 3 s on 4 vCPUs (Intel Xeon Platinum 8488C).", "Our DFT code, HSE06 single point with band energies (5 atoms, 243 k-points, bands at 2 k-points): 17 s on 16 vCPUs (Intel Xeon).", "Our DFT code, r²SCAN single point with band energies (5 atoms, 486 k-points, bands at 4 k-points): 3 s on 4 vCPUs (Intel Xeon 6975P-C).", "Our DFT code, r²SCAN DFPT Γ-point phonons, permittivity and Born charges with their ground state (5 atoms, 400 k-points, further k-points of its own for the field's response): 14 s on 16 vCPUs (AMD EPYC).", "pydefect, finite-size charge corrections, 9 runs: 2 to 3 s each on 4 vCPUs, summing to 20 s.", "Its runs, timed or not, include those on the perfect crystal, and the semilocal search for the defect's structures."]}}